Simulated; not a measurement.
{"formula": "SrLaAuSeS2", "space_group": "Cmcm", "property": "infrared spectrum", "method": {"name": "r²SCAN+rVV10, from the harmonic vibrations at Γ and the Born charges, with the response to a field in r²SCAN", "program": "dft", "known_error": "In our tests of r²SCAN on 200 measured infrared and Raman lines of 41 crystals, half of the frequencies were within 1.6% and nine in ten within 7%, soft ones worst, but no intensity was compared with a measurement."}, "notes": ["By symmetry, the optical modes are 5Ag + 4B1g + B2g + 5B3g, seen in Raman spectra alone; 6B1u + 6B2u + 4B3u, seen in infrared spectra alone; and 2Au, seen in neither.", "Only a few kinds of bond are examined in naming a mode's motion, so it may also stretch others.", "The lines are at their harmonic, transverse frequencies. Stability away from Γ wasn't calculated. Intensities are areas, averaged over directions and for a mole of the formula as it's written. A relative one has the largest as 100, and is null where symmetry forbids the line. Brackets give the direction of the field that is absorbed. Only the main shares of the kinetic energy are given.", "The values leave out spin–orbit coupling.", "The remaining notes are on the crystal's structure and ground state.", "The gap in r²SCAN+rVV10 is typically 20 to 30% too narrow, by our tests."], "structure": {"cell": {"a": 4.129, "b": 13.545, "c": 10.956}, "sites": [["Sr", "4c", 0, 0.2349, 0.25], ["La", "4a", 0, 0, 0], ["Au", "4c", 0, 0.5293, 0.25], ["Se", "4c", 0, 0.9037, 0.25], ["S", "8f", 0, 0.3589, 0.57]], "relaxed_in": "r²SCAN+rVV10", "starting_structure": "a calculated one from the Open Quantum Materials Database"}, "values": {"infrared_active_lines": 16, "strongest_line_cm-1": 174, "its_intensity_km_per_mol": 501, "total_intensity_km_per_mol": 1881, "highest_polar_longitudinal_frequency_cm-1": 272, "lines": [{"frequency_cm-1": 26, "symmetry": "B1g", "relative_intensity": null, "raman_active": true, "kinetic_energy": "Au 94%"}, {"frequency_cm-1": 27, "symmetry": "B3u (∥ a)", "relative_intensity": 2, "raman_active": false, "kinetic_energy": "Au 61%, La 20%"}, {"frequency_cm-1": 41, "symmetry": "B1u (∥ c)", "relative_intensity": 4, "raman_active": false, "kinetic_energy": "Sr 40%, La 39%"}, {"frequency_cm-1": 43, "symmetry": "Ag", "relative_intensity": null, "raman_active": true, "kinetic_energy": "Au 80%"}, {"frequency_cm-1": 52, "symmetry": "B3g", "relative_intensity": null, "raman_active": true, "kinetic_energy": "Au 86%"}, {"frequency_cm-1": 59, "symmetry": "B1u (∥ c)", "relative_intensity": 0, "raman_active": false, "kinetic_energy": "Au 57%, Se 19%, La 16%"}, {"frequency_cm-1": 63, "symmetry": "Au", "relative_intensity": null, "raman_active": false, "kinetic_energy": "La 79%, S 21%"}, {"frequency_cm-1": 65, "symmetry": "B2u (∥ b)", "relative_intensity": 0, "raman_active": false, "kinetic_energy": "Au 55%, La 30%"}, {"frequency_cm-1": 70, "symmetry": "B3g", "relative_intensity": null, "raman_active": true, "kinetic_energy": "Sr 86%"}, {"frequency_cm-1": 80, "symmetry": "B1g", "relative_intensity": null, "raman_active": true, "kinetic_energy": "Sr 71%, Se 19%"}, {"frequency_cm-1": 93, "symmetry": "B3u (∥ a)", "relative_intensity": 0, "raman_active": false, "kinetic_energy": "Sr 55%, La 36%"}, {"frequency_cm-1": 106, "symmetry": "B1u (∥ c)", "relative_intensity": 7, "raman_active": false, "kinetic_energy": "La 45%, Sr 38%"}, {"frequency_cm-1": 108, "symmetry": "Ag", "relative_intensity": null, "raman_active": true, "kinetic_energy": "Sr 78%"}, {"frequency_cm-1": 125, "symmetry": "B2u (∥ b)", "relative_intensity": 18, "raman_active": false, "kinetic_energy": "Sr 52%, La 41%"}, {"frequency_cm-1": 132, "symmetry": "B2u (∥ b)", "relative_intensity": 8, "raman_active": false, "kinetic_energy": "La 56%, Sr 24%"}, {"frequency_cm-1": 138, "symmetry": "B1g", "relative_intensity": null, "raman_active": true, "kinetic_energy": "Se 75%, Sr 24%"}, {"frequency_cm-1": 140, "symmetry": "B3u (∥ a)", "relative_intensity": 46, "raman_active": false, "kinetic_energy": "Se 74%, Sr 22%"}, {"frequency_cm-1": 143, "symmetry": "B3g", "relative_intensity": null, "raman_active": true, "kinetic_energy": "Se 96%"}, {"frequency_cm-1": 144, "symmetry": "B1u (∥ c)", "relative_intensity": 62, "raman_active": false, "kinetic_energy": "La 50%, Se 47%"}, {"frequency_cm-1": 159, "symmetry": "Ag", "relative_intensity": null, "raman_active": true, "kinetic_energy": "Se 79%"}, {"frequency_cm-1": 164, "symmetry": "Au", "relative_intensity": null, "raman_active": false, "kinetic_energy": "S 79%, La 21%"}, {"frequency_cm-1": 167, "symmetry": "B2u (∥ b)", "relative_intensity": 31, "raman_active": false, "kinetic_energy": "Se 71%, La 21%"}, {"frequency_cm-1": 174, "symmetry": "B3u (∥ a)", "relative_intensity": 100, "raman_active": false, "kinetic_energy": "S 75%, La 17%"}, {"frequency_cm-1": 182, "symmetry": "B2g", "relative_intensity": null, "raman_active": true, "kinetic_energy": "S 100%"}, {"frequency_cm-1": 183, "symmetry": "B1u (∥ c)", "relative_intensity": 47, "raman_active": false, "kinetic_energy": "S 73%, La 19%"}, {"frequency_cm-1": 188, "symmetry": "B1g", "relative_intensity": null, "raman_active": true, "kinetic_energy": "S 95%"}, {"frequency_cm-1": 213, "symmetry": "B3g", "relative_intensity": null, "raman_active": true, "kinetic_energy": "S 90%"}, {"frequency_cm-1": 230, "symmetry": "B2u (∥ b)", "relative_intensity": 43, "raman_active": false, "kinetic_energy": "S 71%, La 24%"}, {"frequency_cm-1": 234, "symmetry": "Ag", "relative_intensity": null, "raman_active": true, "kinetic_energy": "S 97%"}, {"frequency_cm-1": 240, "symmetry": "B1u (∥ c)", "relative_intensity": 4, "raman_active": false, "kinetic_energy": "S 87%", "motion": "stretches Au–S"}, {"frequency_cm-1": 259, "symmetry": "B3g", "relative_intensity": null, "raman_active": true, "kinetic_energy": "S 94%", "motion": "stretches Au–S"}, {"frequency_cm-1": 265, "symmetry": "B2u (∥ b)", "relative_intensity": 1, "raman_active": false, "kinetic_energy": "S 92%", "motion": "stretches Au–S"}, {"frequency_cm-1": 268, "symmetry": "Ag", "relative_intensity": null, "raman_active": true, "kinetic_energy": "S 94%", "motion": "stretches Au–S"}]}, "ground_state": {"method": "r²SCAN+rVV10", "program": "dft", "energy_above_hull_meV_per_atom": 104, "magnetic_order": "none"}, "notes_on_the_results": {"notes": ["The Born charges, as means over directions and each element's atoms, are 2.82 for Sr, 3.79 for La, 0.57 for Au, −2.46 for Se and −2.36 for S. A line's dipole needn't follow from the mean Born charges, since their principal values run from 2.25 to 3.43 for Sr, from 2.18 to 4.83 for La, from 0.21 to 0.78 for Au and from −2.68 to −1.84 for S."]}, "run_times": {"this_property": ["r²SCAN+rVV10 finite-difference Γ-point phonons with their ground state (12 atoms, 81 k-points): 2.8 min on 16 vCPUs (Intel Xeon).", "r²SCAN DFPT permittivity and Born charges with their ground state (12 atoms, 81 k-points, further k-points of its own for the field's response): 53 s on 16 vCPUs (Intel Xeon).", "Together these used 59 vCPU-minutes."]}}